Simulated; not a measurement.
{"formula": "K2PbZr3O8", "space_group": "R3m", "property": "orbital make-up of the electronic states", "method": {"name": "r²SCAN, with Löwdin's projections of the states", "program": "our DFT code", "known_error": "In our tests on 61 crystals, our DFT code and VASP agreed within 0.05 eV on a centre and 1 point on a share nine times in ten, but another choice of orbitals often changes a share by 10 to 60% of itself, and typically moves a centre by 0.1 eV, or by 0.3 for an early metal's d and 0.7 for a metal's p."}, "notes": ["Our DFT code projects the states on free atoms' orbitals, made orthogonal by Löwdin's method, and our own script averages over energy, so counts and shares are approximate.", "A shell's centre is the mean energy of the middle 80% of its filled states, over all its element's atoms, and its marks are the means around their 10% and 90% points. Its count includes its share of the bonds, so a formally empty shell has one too.", "What a shell has below the lowest energy that is counted, as in the 2s bands of N, O and F, is left out, so its count can be short.", "Energies are from the valence-band top, and states are counted down to −12 eV, or −17 for K 3p and Pb 6s. A shell may have gaps between its marks, so its centre is a mean and needn't be a level. Weight in a distant band can pull a mark far out, and the centre too.", "The shares of the highest filled and the lowest empty state are means over any states that are degenerate with them. Those within 0.3 eV can differ, since a flatter band nearby can outweigh that state.", "The rest of the states lies in shells that aren't named, such as most elements' outer s, or in no orbital, as between the atoms. Most metals' empty p shells aren't projected on, so their neighbours' counts and shares take in part of that weight.", "These states are calculated without spin–orbit coupling, which would split Pb 6p.", "The remaining notes are on the crystal's structure and ground state.", "The gap in r²SCAN is typically 20 to 30% too narrow, by our tests.", "With spin–orbit coupling a gap in r²SCAN is usually too narrow, so it needn't be nearer the real one than the gap without."], "structure": {"cell": {"a": 6.504, "c": 19.363}, "sites": [["K", "3a", 0, 0, 0], ["K", "3a", 0, 0, 0.3682], ["Pb", "3a", 0, 0, 0.6096], ["Zr", "9b", 0.1693, 0.8307, 0.8309], ["O", "3a", 0, 0, 0.2239], ["O", "3a", 0, 0, 0.7814], ["O", "9b", 0.147, 0.853, 0.1111], ["O", "9b", 0.1775, 0.8225, 0.5573]], "relaxed_in": "r²SCAN", "starting_structure": "a calculated one from the Alexandria database"}, "values": {"filled_shells": {"K 3p": {"electrons_per_atom": 6.0, "centre_eV": -11.92, "lower_mark_eV": -12.1, "upper_mark_eV": -11.7}, "Pb 6s": {"electrons_per_atom": 1.7, "centre_eV": -5.56, "lower_mark_eV": -6.9, "upper_mark_eV": -0.2}, "Pb 6p": {"electrons_per_atom": 1.1, "centre_eV": -2.26, "lower_mark_eV": -3.9, "upper_mark_eV": -0.3}, "Zr 4d": {"electrons_per_atom": 1.8, "centre_eV": -2.99, "lower_mark_eV": -3.9, "upper_mark_eV": -1.5}, "O 2p": {"electrons_per_atom": 5.0, "centre_eV": -2.05, "lower_mark_eV": -3.6, "upper_mark_eV": -0.7}}, "shares_within_0.3_eV_of_the_valence_band_top_percent": {"O 2p": 70, "Pb 6s": 15, "Pb 6p": 8, "Zr 4d": 3, "the rest": 3}, "shares_within_0.3_eV_of_the_conduction_band_bottom_percent": {"Zr 4d": 64, "O 2p": 12, "Pb 6p": 12, "the rest": 12}, "shares_of_the_highest_filled_state_percent": {"O 2p": 71, "Pb 6s": 17, "Pb 6p": 7, "Zr 4d": 2, "the rest": 4}, "shares_of_the_lowest_empty_state_percent": {"Zr 4d": 74, "O 2p": 11, "Pb 6p": 8, "the rest": 7}}, "ground_state": {"method": "r²SCAN", "program": "our DFT code", "energy_above_hull_meV_per_atom": 69, "magnetic_order": "none"}, "notes_on_the_results": {"notes": ["The highest energy at which K 3p holds most of the states is −11.70 eV, and the next band begins 4.75 eV above that."]}, "run_times": {"this_property": ["Our DFT code, r²SCAN single point with density of states (14 atoms, 5×5×5 k-mesh, 10×10×10 k-mesh for the density of states): 37 s on 16 vCPUs (Intel Xeon)."]}}